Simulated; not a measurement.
{"formula": "EuBiW2O9", "space_group": "Pnma", "property": "relaxed structure and formation energy", "method": {"name": "r²SCAN", "program": "dft", "known_error": "On oxides and halides in our tests, it missed measured formation enthalpies by 0.07 eV per atom and volumes by 1% on average. Its competing phases and elements may have used any of our builds. Put on one zero, their energies agreed within 0.13 meV per atom in nine of ten, but about one magnetic run in fifty ended in another state."}, "notes": ["The values with spin–orbit coupling rest on a further run, with no atom moved and the spins started along c. All the others leave it out. In our tests on four compounds of Pb, formation energies lay 0.12 eV per atom below measured enthalpies on average without the coupling, and 0.03 below with it.", "The hull is built from a list of measured and predicted phases of these elements, in the same method. Most of those were relaxed by a learned potential and then loosely by DFT, which in a few left the potential's cell as it was.", "In our tests the cohesive energies of 22 transition metals missed by 0.4 eV per atom on average, and a compound carries its elements' errors in proportion.", "Without spin–orbit coupling, which lowers free atoms of Tl, Pb, Bi and Po, the cohesive energy is too high.", "A label such as W1 counts that element's sites, in the structure's order.", "Our list of phases has no other structure of this formula, so none was compared.", "r²SCAN puts Eu's filled 4f levels too high, which narrows the gap of a compound of divalent Eu or closes it, and its volume can be 5% too small. It also binds trivalent Eu too weakly, by about 0.6 eV for each Eu atom beyond its usual error, in our test against measurement.", "Beside the open 4f shell of trivalent Ce, Eu or Yb, the gap in r²SCAN usually opens at the 4f levels, and was 4 to 8 times too narrow in our tests on five oxides.", "r²SCAN can choose the wrong magnetic order, or give one to a crystal that really has none."], "caution": "Some of these results are doubtful; see the notes after them.", "structure": {"cell": {"a": 32.385, "b": 5.664, "c": 3.994}, "sites": [["Eu", "4c", 0.1671, 0.25, 0.2326], ["Bi", "4c", 0.0274, 0.25, 0.8008], ["W", "4c", 0.2942, 0.25, 0.2965], ["W", "4c", 0.4217, 0.25, 0.7946], ["O", "4c", 0.2404, 0.25, 0.2243], ["O", "4c", 0.298, 0.25, 0.7424], ["O", "4c", 0.4275, 0.25, 0.2406], ["O", "8d", 0.0284, 0.5225, 0.234], ["O", "8d", 0.1117, 0.5036, 0.2334], ["O", "8d", 0.1784, 0.0243, 0.729]], "relaxed_in": "r²SCAN", "before_relaxation": {"source": "a measured one from the Crystallography Open Database", "space_group": "Pnma", "cell": {"a": 32.295, "b": 5.652, "c": 3.985}, "sites": [["Eu", "4c", 0.1667, 0.25, 0.2364], ["Bi", "4c", 0.0276, 0.25, 0.794], ["W", "4c", 0.294, 0.25, 0.3002], ["W", "4c", 0.422, 0.25, 0.7976], ["O", "4c", 0.2414, 0.25, 0.226], ["O", "4c", 0.2984, 0.25, 0.742], ["O", "4c", 0.4269, 0.25, 0.243], ["O", "8d", 0.0281, 0.5237, 0.2357], ["O", "8d", 0.1114, 0.5047, 0.2329], ["O", "8d", 0.1788, 0.0254, 0.7294]]}}, "values": {"formation_energy_eV_per_atom": -2.372, "energy_above_hull_meV_per_atom": 0, "cohesive_energy_eV_per_atom": 5.91, "band_gap_eV": 0.35, "gap_is_direct": false, "least_direct_gap_eV": 0.41, "density_g_per_cm3": 7.91, "volume_Å3_per_atom": 14.09, "magnetic_order": "ferromagnetic", "kind_of_order_is_decided_in_this_method": false, "net_moment_μB_per_formula_unit": 6.0, "formation_energy_with_spin_orbit_eV_per_atom": -2.334, "band_gap_with_spin_orbit_eV": 0.41, "dimensions_of_bonding": 3, "is_polar": false, "nearest_neighbours_Å": {"W–O": 1.77, "Bi–O": 2.22, "Eu–O": 2.3}, "neighbours": {"Eu": "7 O at 2.30 to 2.41 Å [2 more O at 3.05 Å]", "Bi": "6 O (2 at 2.22, 2 at 2.32 and 2 at 2.74 Å) [2 more O at 3.20 Å]", "W1": "5 O (4 at 1.77 to 1.81 and 1 at 2.22 Å) [WO₅ trigonal bipyramid]", "W2": "6 O (3 at 1.78 to 1.79 and 3 at 2.08 to 2.22 Å) [WO₆ octahedron, uneven bonds, angles 77 to 103°]", "O1 and O5": "1 W at 1.77 to 1.78 Å and 1 Eu at 2.30 to 2.37 Å", "O2 and O3": "2 W (1 at 1.79 and 1 at 2.22 Å) (169 to 173° apart)", "O4": "1 W at 2.08 Å and 3 Bi (1 at 2.22, 1 at 2.32 and 1 at 2.74 Å)", "O6": "1 W at 1.81 Å and 2 Eu at 2.39 and 2.41 Å"}, "shortest_distances_of_other_pairs_Å": {"Bi–W": 3.44, "Eu–W": 3.55, "Bi–Bi": 3.7, "Eu–Eu": 3.99, "W–W": 3.99}, "lowest_mixture_of_other_formulas": [{"formula": "Eu2W3O12", "space_group": "C2/c", "share_of_atoms": 0.654, "formation_energy_eV_per_atom": -2.65, "structure_is_from": "the Materials Project"}, {"formula": "Bi2WO6", "space_group": "Pca2_1", "share_of_atoms": 0.346, "formation_energy_eV_per_atom": -1.844, "structure_is_from": "the Materials Project"}], "energy_above_that_mixture_meV_per_atom": -1}, "measured": ["The calculation began from the structure of COD 7016236 (doi:10.1039/c1dt10460h).", "Measured: volume 13.99 Å³/atom (293 K, diffraction)."], "notes_on_the_results": {"notes": ["DFT reaches this structure both by itself and after a learned potential has taken the relaxation's first steps. No distortion of lower symmetry was looked for, except any that an order of spins or orbitals brings, so the crystal may be unstable against one.", "The lowest orders that were compared lie within 1 meV per magnetic atom of each other, so in this method the crystal would order only below about 10 K, if at all, unless other pairs of spins couple more strongly.", "Through its 7 O, Eu shares edges with 2 Eu, and corners with 7 W. Through its 6 O, Bi shares edges with 6 Bi and 1 W, and corners with 4 W. Through its 5 O, W1 shares corners with 5 Eu and 2 W (W–O–W 173°). Through its 6 O, W2 shares an edge with 1 Bi, and corners with 2 Eu, 4 Bi and 2 W (W–O–W 169°).", "The formation energy is relative to distorted bcc Eu (antiferromagnetic in r²SCAN), rhombohedral Bi, bcc W and O₂ molecules.", "The relaxed crystal is itself among the listed phases, and the Materials Project or the COD lists a sample in its space group.", "Its Eu has a moment of about 6 μB, which marks it as trivalent, or nearly so. The real trivalent ion has no moment in its ground state, since its orbital moment, which is left out here, cancels its spin. r²SCAN also puts its one empty majority-spin 4f level at or just above the Fermi level, which closes any real gap or makes it far too narrow.", "The magnetic order is undecided, since the lowest states are too close to rank with confidence.", "The band gap is indirect, from a point near k = (0.17, 0.37, 0.5) to a point near k = (0, 0.28, 0.06). Both edges of the gap belong to the majority spin. The least direct gap within one spin lies at a point near k = (0.17, 0.3, 0). Here k is in the reciprocal axes of the conventional cell.", "Spin–orbit coupling changes the gap by at most a third, and on average narrows the direct gaps by under a third of the least one, so the bands are taken not to be inverted by it. Its band edges weren't searched for again with spin–orbit coupling, so its gap with that may be too wide."]}, "run_times": {"relaxation_and_ground_state": ["The learned potential PET-OMat, first guess at the structure, which DFT may not use (52 atoms): 15 s on 4 vCPUs (AMD EPYC).", "r²SCAN single point, 8 runs (spin-polarised): from 55 s (52 atoms, 20 k-points) to 5.1 min (104 atoms, 30 k-points) on 16 vCPUs, summing to 19 min.", "r²SCAN relaxation, 2 runs (52 atoms, spin-polarised): 1.7 min (20 k-points, 8 steps) and 2.2 min (60 k-points, 11 steps) on 16 vCPUs.", "r²SCAN single point, 13 runs (spin-polarised): from 23 s (52 atoms, 36 k-points, light settings) to 1.8 min (104 atoms, 18 k-points, light settings) on 16 vCPUs (AMD EPYC), summing to 11 min.", "r²SCAN single point with band energies, 2 runs (52 atoms, 60 k-points, spin-polarised): 2.2 min (bands at 24 k-points) and 3.4 min (bands at 71 k-points) on 16 vCPUs (Intel Xeon).", "r²SCAN single point with band energies (52 atoms, 35 k-points, bands at 22 k-points, spin-polarised): 59 s on 16 vCPUs (AMD EPYC).", "r²SCAN+SOC single point with band energies (52 atoms, 35 k-points, bands at 22 k-points): 74 min on 16 vCPUs (Intel Xeon).", "Together these used 30 vCPU-hours."]}}